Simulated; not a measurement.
{"film": "amorphous Ga–Zn oxide (Ga:Zn = 2:1)", "defect": "an oxygen vacancy", "method": "Plane-wave PAW DFT in VASP 6.6.1, with the potentials In_d, Ga_d_GW, Zn, O and H, at 450 eV, in a periodic amorphous cell of about 72 metal atoms, made self-consistent at the one k-point (¼, ¼, ¼). Each run begins with a rough one in PBEsol, which in a charged cell gives a BRMIX warning, as it starts from neutral atoms. Every run is a single point at a structure that r²SCAN relaxed in our DFT code, in a cell that a learned potential had quenched. A defect's structure is a minimum from a search about one site. It needn't be the lowest there, nor its charge the stable one. The cell has one defect for about 100 O, and a uniform background cancels any charge. Its O are matched to the perfect film's by the least movement, which also names any vacant site, and a distance from the defect is from the nearest of that site and its H. The O K edge is the absorption of X-rays by one O's 1s electron, in the dipole approximation, as the mean of three polarisations. The cell is made self-consistent, without spin, with a whole 1s electron or half of one taken from that O and from the cell, in the meta-GGA r²SCAN or LAK. With that density held, the empty levels are found at four special k-points. A line's energy is its level, plus the cost in total energy of the whole hole in the same functional, plus one constant for each method, which puts crystalline ZnO's highest peak at 537.6 eV, the median of seven published spectra, which span 1.1 eV. Lines are Gaussians, 1 eV wide at half height, and there are no vibrations or excitations of a second electron. Everything is for 528 to 548 eV. The edge is where the cross-section first reaches 0.25 Mb, the mean energy is weighted by it, and a peak is a maximum that stands out by 3% of the highest. An initial-state shift is the depth of r²SCAN's 1s level with no hole, less the mean in the perfect cell. For that, the levels of the half of the atoms that lie furthest from the defect are aligned with the perfect cell's. The O is the hydroxyl's, or at a vacancy the one within 4 Å whose level the vacancy changes most, up or down. It's compared with the O at the same site of the perfect film. A film's spectrum would be the mean over all its O. In, Ga and Zn count as bonded to O within 2.65, 2.35 and 2.5 Å, and to H within 2.45, 2.2 and 2.25, and H to O within 1.3.", "film's_making": "The film is modelled by 8 cubic, periodic and stoichiometric cells of 168 atoms, with no surface and no hydrogen of their own. A learned potential cooled each from a melt, at 10 K/ps from 1,900 to 700 K, at no pressure. r²SCAN relaxed the cells to zero pressure, though a cube keeps a shear stress of about 1 GPa, and aged them: it put a vacancy (neutral, and +2) or a proton at each O, or a hydride beside each metal atom, relaxed, undid that and relaxed again, and kept any form that was over 0.04 eV lower with no O–O or metal–metal bond. A wider search can still find lower ones. A sputtered or ALD film isn't made so, and its structure may differ.", "known_errors": "At three sites in r²SCAN with a whole hole, a 3×3×3 mesh in place of the four k-points changed the cross-section by 1% on average, and moved the edge and peaks by at most 0.1 eV, though a faint peak can come or go. No larger cell was tried, and no second code has repeated a spectrum.", "lab_check": "Six measured peaks of crystalline β-Ga₂O₃, In₂O₃ and Mg(OH)₂ were compared with our nearest ones. On the scale that we had fixed beforehand, from the highest peaks of ZnO and MgO, r²SCAN's with a whole hole were 1.0 eV off on average, or 30% of the peaks' spacing, which misses our bar of 15%. That matched different peaks of MgO, so after seeing the spectra we set the scale here on ZnO alone. On it the miss is 0.5 eV (15%) with a whole hole in either functional, which is no fresh test. Half a hole does as well on the oxides, but gives no separate first peak in the hydroxide. The heights weren't checked, and we found no measured spectrum of a film like these or of a defect.", "series": "O K edges: oxygen vacancies in amorphous Ga–Zn oxide (Ga:Zn = 2:1)", "cell": {"name": "cell 5, site 133", "atoms_with_no_defect": "Ga48 Zn24 O96", "side_Å": 12.79, "film's_density_g/cm³": 5.08}, "charge": "0", "metals_about_the_vacant_site_in_the_perfect_film": "Ga3", "atoms_within_4_Å_of_the_defect_or_described_below,_by_their_numbers_in_this_cell,_xyz_in_Å": "the vacant site: 0.00 0.00 0.00; Ga 25: -1.04 0.24 1.16; Ga 23: 1.19 -0.55 1.05; O 159: -0.86 2.06 1.49; O 141: -2.10 -0.79 -1.83; O 82: 2.67 -1.16 0.13; O 129: 0.75 -2.36 1.55; O 95: -2.81 -0.19 0.88; O 79: -1.02 -0.72 2.94; O 161: 1.70 0.35 2.72; Zn 56: -3.28 0.44 -0.87; Zn 68: 0.55 3.27 0.88; O 142: -0.78 1.90 -2.82; O 94: 2.43 2.37 0.87; Ga 16: -1.45 0.24 -3.22; Ga 5: -0.85 -2.54 2.36; Zn 59: 1.93 -3.07 0.19; O 111: 3.06 0.84 -1.90; O 101: -2.80 2.27 -0.97; O 80: 0.31 3.69 -0.96; O 126: 1.00 -3.39 -1.49; Zn 62: 1.10 -2.07 -3.09; O 98: 0.29 -0.45 -3.85", "about_this_form": ["The film doesn't go back once this defect is undone, so its changes include a lasting rearrangement."], "O": "atom 98", "is": "the most changed O within 4 Å", "neighbours_(and_how_many_O_each_metal_has)": "Ga at 1.97 Å (4 O), Zn at 1.97 Å (4 O), Zn at 2.10 Å (4 O), Zn at 2.11 Å (4 O)", "from_the_defect_Å": 3.89, "in_the_perfect_film": "Ga at 1.81 Å (4 O), Zn at 1.84 Å (4 O), Zn at 1.95 Å (4 O)", "moved_from_there_Å": 1.03, "initial-state_shift_in_r²SCAN_eV": 0.73, "of_which_the_change_from_the_perfect_film_eV": 0.85, "absorption_in_the_perfect_film": {"cross-section_in_Mb_at_every_0.5_eV_from_528_eV": {"r²SCAN, whole hole": "0.00 0.00 0.00 0.00 0.00 0.00 0.01 0.04 0.11 0.23 0.43 0.64 0.81 0.94 1.10 1.22 1.21 1.12 0.96 0.81 0.70 0.56 0.45 0.38 0.38 0.42 0.45 0.47 0.42 0.37 0.37 0.42 0.44 0.42 0.41 0.43 0.42 0.40 0.36 0.35 0.33", "r²SCAN, half a hole": "0.00 0.00 0.00 0.00 0.00 0.00 0.02 0.06 0.12 0.23 0.37 0.48 0.57 0.73 0.97 1.14 1.26 1.30 1.26 1.18 1.03 0.83 0.61 0.52 0.54 0.57 0.61 0.57 0.49 0.45 0.49 0.52 0.50 0.48 0.51 0.51 0.48 0.43 0.41 0.38 0.37", "LAK, whole hole": "0.00 0.00 0.00 0.00 0.00 0.00 0.02 0.06 0.14 0.27 0.49 0.74 0.90 0.99 1.08 1.11 1.07 1.00 0.90 0.79 0.65 0.53 0.42 0.36 0.37 0.41 0.45 0.46 0.42 0.36 0.37 0.41 0.41 0.40 0.39 0.40 0.40 0.38 0.36 0.34 0.33"}, "peaks_in_eV_(and_Mb)": {"r²SCAN, whole hole": "535.7 (1.23), 541.4 (0.47), 543.9 (0.44)", "r²SCAN, half a hole": "536.4 (1.30), 541.0 (0.61), 545.3 (0.52)", "LAK, whole hole": "535.4 (1.11), 541.3 (0.47), 543.7 (0.42)"}, "edge_eV": {"r²SCAN, whole hole": 532.57, "r²SCAN, half a hole": 532.59, "LAK, whole hole": 532.45}, "mean_energy_eV": {"r²SCAN, whole hole": 538.79, "r²SCAN, half a hole": 539.17, "LAK, whole hole": 538.68}}, "absorption_with_the_defect": {"cross-section_in_Mb_at_every_0.5_eV_from_528_eV": {"r²SCAN, whole hole": "0.00 0.00 0.00 0.00 0.00 0.00 0.00 0.03 0.08 0.26 0.70 1.27 1.60 1.55 1.29 1.01 0.78 0.64 0.59 0.52 0.47 0.46 0.45 0.47 0.50 0.48 0.45 0.46 0.44 0.39 0.37 0.37 0.38 0.40 0.44 0.46 0.45 0.41 0.37 0.35 0.34", "r²SCAN, half a hole": "0.00 0.00 0.00 0.00 0.00 0.00 0.01 0.04 0.12 0.28 0.53 0.89 1.26 1.63 1.70 1.44 1.13 0.94 0.80 0.67 0.61 0.59 0.60 0.65 0.63 0.57 0.58 0.58 0.52 0.48 0.45 0.44 0.44 0.48 0.53 0.54 0.51 0.47 0.43 0.40 0.38", "LAK, whole hole": "0.00 0.00 0.00 0.00 0.00 0.00 0.01 0.05 0.11 0.34 0.84 1.37 1.57 1.44 1.19 0.93 0.71 0.58 0.55 0.50 0.46 0.44 0.43 0.45 0.48 0.45 0.42 0.43 0.44 0.39 0.36 0.36 0.38 0.40 0.44 0.45 0.43 0.40 0.37 0.34 0.32"}, "peaks_in_eV_(and_Mb)": {"r²SCAN, whole hole": "534.1 (1.62), 545.5 (0.46)", "r²SCAN, half a hole": "534.8 (1.72), 539.6 (0.65), 545.3 (0.55)", "LAK, whole hole": "534.0 (1.57), 540.0 (0.48), 545.5 (0.45)"}, "edge_eV": {"r²SCAN, whole hole": 532.49, "r²SCAN, half a hole": 532.43, "LAK, whole hole": 532.37}, "mean_energy_eV": {"r²SCAN, whole hole": 538.42, "r²SCAN, half a hole": 538.68, "LAK, whole hole": 538.34}}, "change_from_the_perfect_film_eV": {"edge": {"r²SCAN, whole hole": -0.08, "r²SCAN, half a hole": -0.16, "LAK, whole hole": -0.08}, "mean energy": {"r²SCAN, whole hole": -0.36, "r²SCAN, half a hole": -0.48, "LAK, whole hole": -0.34}}, "run_times": ["r²SCAN ground state, with core levels and field gradients, in VASP, 2 runs (167 to 168 atoms): 432 to 681 s each on 16 vCPUs (AMD EPYC, Intel Xeon).", "r²SCAN single point with a core hole, and its absorption at that density, in VASP, 2 runs (167 to 168 atoms): 1,243 to 1,428 s each on 16 vCPUs (AMD EPYC).", "r²SCAN single point with half a core hole, and its absorption at that density, in VASP, 2 runs (167 to 168 atoms): 1,102 to 1,261 s each on 16 vCPUs (AMD EPYC).", "LAK single point with a core hole, and its absorption at that density, in VASP, 2 runs (167 to 168 atoms): 1,442 to 2,909 s each on 16 vCPUs (AMD EPYC).", "LAK ground state, with core levels and field gradients, in VASP, 2 runs (167 to 168 atoms): 418 to 919 s each on 16 vCPUs (AMD EPYC)."]}